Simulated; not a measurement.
{"fragment": "CCCH2CH2CHO", "formula": "C5H5O", "face": "Ir(100)", "about": "Part of a network of reactions for the thermal atomic layer deposition of Ir on itself. The slab was cut from the crystal at rev-vdW-DF2's lattice (a = 3.859 Å), and is 7.7 Å thick, with its lowest 60% of atoms held. In rev-vdW-DF2 its surface energy is 22% above that of the lowest face that was tried, (111). In rev-vdW-DF2's tests of this slab with Cl, CO and an adatom, a finer k-mesh than the energies' moved an energy of adsorption by up to 0.009 eV (0.5%), a wider cell (where the site was the same) by 0.02 eV (0.9%), and more held layers by 0.06 eV (3.3%), where the percentages are of those energies' mean size. This face is as it was cut. A real clean Ir(100) takes on a denser, nearly hexagonal top layer, which many adsorbates undo, and which wasn't calculated.", "method": "Plane-wave PAW DFT. rev-vdW-DF2 made the structures and vibrations, from starts that learned potentials proposed, and r²SCAN+rVV10, optB88-vdW and RPBE are single points on those structures. optB88-vdW is close kin to rev-vdW-DF2, so their agreement shows little, and RPBE has no dispersion, so it binds large fragments too weakly. A star marks what is adsorbed. Each fragment is alone in its cell on a clean face, where a film that grows is crowded and rough. Energies are electronic, with no zero-point energy unless they say so. The slab is Ir80, with its lowest 48 atoms held, in a cell of 1.19 nm² by 25 Å, with a dipole correction. Its k-mesh is 2×2 shifted for structures and 3×3 shifted for energies, which are extrapolated from a Gaussian smearing of 0.2 eV. Each energy had a search for lower electronic states. rev-vdW-DF2's also tested for a magnet, and the other methods have spin only where it found one. Free molecules and solids were relaxed in rev-vdW-DF2 too, in cells and meshes of their own, and each method has one cutoff for them and the slab. Atoms count as bonded within 1.22 times the sum of their covalent radii plus 0.1 Å, and hollows of different stacking aren't told apart. Wavenumbers are with the slab held still, so by the reduced mass the stretch of a bond to one of its atoms is too low, by up to about half where that atom is much the lighter.", "search": "The learned potential PET-MAD relaxed 112 starts, which were made by docking it at random sites. It then tried 96 changes to the lowest. Another learned potential relaxed 144 more starts. DFT relaxed 5 of the proposed structures.", "known_errors": ["Against 9 binding energies of H, O and small molecules on Ru, Rh and Ir, derived from measurements, the mean absolute error was 0.33 eV (29% of the mean size) in rev-vdW-DF2, 0.49 (43%) in r²SCAN+rVV10, 0.33 (29%) in optB88-vdW and 0.29 (25%) in RPBE. In rev-vdW-DF2, all of them were too strong. RPBE's error is mostly that of NH₃ and two alkanes, which it binds too weakly or not at all. In rev-vdW-DF2, 7 differences between them of over 0.2 eV (0.61 on average) were 25% off, and 100% had the right sign. So rev-vdW-DF2 missed our pass mark (0.2 eV and 25%, with differences under 50% off and 85% right in sign). Trends between faces are barely tested. No measured case had a halogen, a precursor or a large ligand, or was on Mo or a compound.", "A random 75 early fragments were searched again, about three times as hard and from another seed. In rev-vdW-DF2 that found a state over 0.1 eV lower (3% of a mean formation energy) in 6 of them, by at most 0.8 eV. The larger ones among them had had about 50 to 65 starts on PET-MAD, where later ones have 112."], "first_starts_that_became_something_else_on_PET-MAD": {"CCCH2CH2CO* + H*": 15, "CCCH2CHCHO* + H*": 1, "CCHCH2CH2CO*": 1, "cyclo[CCCH(O)CH2CH2]*": 1}, "formation_energy_eV": {"reaction": "5 CH4(g) + H2O(g) → CCCH2CH2CHO* + 8.5 H2(g)", "rev-vdW-DF2": 3.99, "r²SCAN+rVV10": 4.28, "optB88-vdW": 4.14, "RPBE": 6.24, "range": "2.25 eV, 48% of their mean size (0.29 eV without RPBE)", "signs": "agree"}, "in_rev-vdW-DF2": {"bonded": "C to 2 Ir (×3); H to 1 Ir; O to 2 Ir", "bonds_to_the_slab_Å": {"C1–Ir(s)": [1.99, 2.0], "C2–Ir(s)": [2.09, 2.12], "C9–Ir(s)": [2.09, 2.39], "H10–Ir(s)": [1.78], "O11–Ir(s)": [2.16, 2.17]}, "own_bonds_Å": {"C1–C2": 1.41, "C2–C3": 1.51, "C3–C6": 1.54, "C6–C9": 1.54, "C9–H10": 1.26, "C9–O11": 1.41}, "bader_charge_e": -0.89, "bader_charges_e": {"C1": -0.31, "C2": -0.23, "C3": 0.07, "C6": 0.06, "C9": 0.33, "O11": -0.93}, "work_function_eV": {"clean": 5.81, "with_it": 5.02}, "d_band_centre_of_the_bonded_atoms_when_clean_eV": -2.02, "largest_move_of_a_slab_atom_Å": 0.14, "wavenumbers_cm-1": "120 188 202 268 278 336 386 392 418 467 497 565 587 784 852 916 935 938 996 1004 1123 1174 1266 1278 1312 1362 1418 1419 1653 2932 2943 2976 2994", "poses_and_their_eV_above_it_on_the_structures_mesh": [["C to 2 Ir (×3); H to 1 Ir; O to 2 Ir", 0.0], ["C to 2 Ir (×2); C to 1 Ir; O to 2 Ir", 0.03], ["C to 4 Ir; C to 2 Ir; C to 1 Ir; O to 1 Ir", 0.1], ["C to 2 Ir (×2); C to 1 Ir; O to 1 Ir", 0.2], ["C to 2 Ir (×2); C to 1 Ir; O to 1 Ir", 0.36]], "structure_Å": "C1 0.00 0.00 1.20; C2 -1.35 0.00 1.60; C3 -2.06 -0.25 2.91; H4 -1.43 0.05 3.76; H5 -2.98 0.36 2.93; C6 -2.43 -1.74 3.00; H7 -1.53 -2.36 3.15; H8 -3.13 -1.94 3.83; C9 -3.04 -2.20 1.66; H10 -4.20 -1.73 1.76; O11 -3.17 -3.60 1.59; Ir(s) 0.92 -1.39 0.09; Ir(s) 0.95 1.35 0.09; Ir(s) -1.84 -1.44 0.12; Ir(s) -1.83 1.34 0.07; Ir(s) -4.59 -1.35 0.06; Ir(s) -4.59 -4.15 0.05; Ir(s) -1.75 -4.15 0.04"}, "run_times": ["a search for a fragment's poses with the learned potential PET-MAD (91 atoms): 646 s on 16 vCPUs (Intel Xeon).", "relaxations with a learned potential, and not DFT (91 atoms): 15 s on one shared H100.", "rev-vdW-DF2 relaxation of a slab, 6 runs (80 to 91 atoms): 58 to 414 s each on 16 vCPUs (AMD EPYC, Intel Xeon).", "rev-vdW-DF2 single point on a slab, with a search for lower electronic states, 4 runs (80 to 91 atoms): 29 to 641 s each on 16 vCPUs (AMD EPYC).", "r²SCAN+rVV10 single point on a slab, with a search for lower electronic states, 2 runs (80 to 91 atoms): 193 to 312 s each on 16 vCPUs (AMD EPYC).", "optB88-vdW single point on a slab, with a search for lower electronic states, 2 runs (80 to 91 atoms): 49 to 101 s each on 16 vCPUs (AMD EPYC).", "RPBE single point on a slab, with a search for lower electronic states, 2 runs (80 to 91 atoms): 56 to 92 s each on 16 vCPUs (AMD EPYC, Intel Xeon).", "rev-vdW-DF2 force constants of an adsorbate by finite differences in the DFT code, 2 runs (91 atoms): 854 to 984 s each on 16 vCPUs (AMD EPYC, Intel Xeon)."]}